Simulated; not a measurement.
{"formula": "K2Zn3SnAs4", "space_group": "Cm", "property": "band gap", "method": {"name": "HSE06, without phonons or spin–orbit coupling, but for the values that name the coupling", "program": "dft", "known_error": "In our tests on 27 semiconductors to which it gave under 1 eV, HSE06 missed the measured gap by 0.2 eV on average."}, "notes": ["The change that spin–orbit coupling makes to the gap is from HSE06 made self-consistent with it.", "In our tests on 16 gaps under 4 eV, HSE06 with the coupling was 0.2 eV narrower than measured on average, and it can be 1 eV narrower in an ionic crystal."], "caution": "Some of these results are doubtful; see the notes after them.", "values": {"band_gap_eV": 0.23, "gap_type": "direct", "valence_top_at": "Γ", "conduction_bottom_at": "Γ", "least_direct_gap_eV": 0.23, "band_gap_with_spin_orbit_eV": 0.17, "least_direct_gap_with_spin_orbit_eV": 0.17}, "structure": {"cell": {"a": 17.814, "b": 4.176, "c": 7.214, "beta": 113.69}, "sites": [["K", "2a", 0, 0, 0], ["K", "2a", 0.4902, 0, 0.4992], ["Zn", "2a", 0.1602, 0, 0.8213], ["Zn", "2a", 0.2863, 0, 0.6119], ["Zn", "2a", 0.6717, 0, 0.3608], ["Sn", "2a", 0.8028, 0, 0.1447], ["As", "2a", 0.1294, 0, 0.4664], ["As", "2a", 0.3548, 0, 1.0013], ["As", "2a", 0.642, 0, 0.9846], ["As", "2a", 0.8477, 0, 0.5367]], "relaxed_in": "r²SCAN+rVV10", "starting_structure": "a calculated one, made by putting other elements into a structure from the Materials Project or the Crystallography Open Database and relaxing it with the learned potential PET-OMat"}, "ground_state": {"method": "r²SCAN+rVV10", "program": "dft", "energy_above_hull_meV_per_atom": 3, "band_gap_eV": 0.0, "band_gap_with_spin_orbit_eV": 0.0, "magnetic_order": "none"}, "notes_on_the_results": {"notes": ["In so narrow a gap the coupling may have inverted the bands, which this calculation doesn't check.", "The remaining notes are on the crystal's structure and ground state.", "The ground state's bands, in r²SCAN+rVV10, touch or overlap only slightly, and that functional can close a real gap."]}, "run_times": {"this_property": ["HSE06 single point with band energies, 9 runs (10 atoms): from 12 s (20 k-points, bands at 5 k-points) to 39 s (80 k-points, bands at 5 k-points) on 16 vCPUs, summing to 3.6 min.", "HSE06+SOC single point with band energies, 3 runs (10 atoms, 48 k-points): from 5.4 min to 9.5 min (both of those: bands at 5 k-points) on 32 vCPUs (Intel Xeon), summing to 22 min.", "Together these used 12 vCPU-hours."]}}